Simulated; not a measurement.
{"formula": "Zn3Mn2O7", "space_group": "Cmc2_1", "property": "magnetic ground state among collinear orders", "method": {"name": "r²SCAN+U (U = 1.7 eV on Mn)", "program": "dft", "known_error": "On oxides and halides with a U in our tests, it told rightly whether a magnet has a net moment or is an antiferromagnet in 158 of 184, missed measured ordered moments by 0.3 μB on average, and gave an order to 10 of 11 that really have none. Its competing phases and elements may have used any of our builds. Put on one zero, their energies agreed within 0.13 meV per atom in nine of ten, but about one magnetic run in fifty ended in another state."}, "notes": ["The moments are spins alone, and a site's is that within a sphere whose radius is about 0.4 of its atom's shortest bond.", "A label such as O3 counts that element's sites, in the structure's order.", "In our tests on oxides, the gap in r²SCAN with a U missed measured ones by 0.5 eV on average, and was about as often too wide as too narrow."], "caution": "Some of these results are doubtful; see the notes after them.", "structure": {"cell": {"a": 17.787, "b": 5.039, "c": 5.121}, "sites": [["Zn", "4a", 0, 0.2462, 0], ["Zn", "8b", 0.1976, 0.2408, 0.1025], ["Mn", "8b", 0.1024, 0.2495, 0.545], ["O", "4a", 0, 0.3704, 0.6108], ["O", "8b", 0.0764, 0.0675, 0.2305], ["O", "8b", 0.132, 0.4373, 0.8502], ["O", "8b", 0.202, 0.1371, 0.4875]], "relaxed_in": "r²SCAN+U (U = 1.7 eV on Mn)", "starting_structure": "a calculated one from the Materials Project"}, "values": {"magnetic_order": "ferromagnetic", "kind_of_order_is_decided_in_this_method": true, "net_moment_μB_per_formula_unit": 6.0, "magnetisation_T": 0.61, "site_moments_μB": {"Mn": 2.67, "O3": -0.04}, "list_of_orders": [{"order": "parallel spins", "energy_meV_per_magnetic_atom": 0}, {"order": "spins opposed in none of the Mn–Mn pairs at 3.59 Å, all at 3.64 Å and none at 5.82 Å", "energy_meV_per_magnetic_atom": 2.7}, {"order": "spins opposed in none of the Mn–Mn pairs at 3.59 Å, none at 3.64 Å and all at 5.82 Å", "energy_meV_per_magnetic_atom": 3.3}, {"order": "spins opposed in half of the Mn–Mn pairs at 3.59 Å, none at 3.64 Å and half at 5.82 Å", "energy_meV_per_magnetic_atom": 5.6}, {"order": "spins opposed in all of the Mn–Mn pairs at 3.59 Å, none at 3.64 Å and none at 5.82 Å", "energy_meV_per_magnetic_atom": 7.2}]}, "ground_state": {"method": "r²SCAN+U", "program": "dft", "energy_above_hull_meV_per_atom": 80}, "notes_on_the_results": {"notes": ["By their coarse meshes of k-points, the list's energies can be several meV off.", "This is the lowest state found from 20 collinear starts. The list's distances and energies, per Mn, are from rougher runs with fewer k-points, on the structure relaxed from parallel spins. With the full k-points, and relaxed only where that promised a gain, the best other state lies 2.7 meV per Mn higher. The list leaves out further states, from +5.7 up."]}}